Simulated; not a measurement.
{"formula": "BaTi4O9", "space_group": "Pmmn", "property": "elastic stiffness", "method": {"name": "r²SCAN, from the stresses under strains of about 1% with the atoms relaxed, at 0 K", "program": "dft", "known_error": "In our tests of r²SCAN on semiconductors and insulators without moments, the bulk modulus was typically 6% from the measured one (167 crystals), and the shear modulus 4%, mostly too high (57)."}, "notes": ["The constants are the independent ones, in Voigt's notation, with x along a and y in the plane of a and b.", "The first three moduli are a polycrystal's, as Hill's means of Reuss's and Voigt's bounds, and they give the sound speeds and the Debye temperature. The hydrostatic bulk modulus is a single crystal's, in the limit of zero pressure. The minimum conductivity is Cahill's estimate of what vibrations alone would carry in the same solid fully disordered, at high temperature, and isn't the crystal's.", "An elastically stable crystal can still have unstable vibrations.", "The remaining notes are on the crystal's structure and ground state.", "In a wide-gap oxide of Ti, V, Nb, Ta, Mo or W, the gap in r²SCAN is typically 0 to 15% below the measured edge of absorption, by our tests."], "structure": {"origin_choice": 2, "cell": {"a": 3.786, "b": 14.571, "c": 6.324}, "sites": [["Ba", "2a", 0.25, 0.25, 0.2117], ["Ti", "4e", 0.25, 0.538, 0.695], ["Ti", "4e", 0.25, 0.6284, 0.248], ["O", "2b", 0.25, 0.75, 0.1604], ["O", "4e", 0.25, 0.0104, 0.3485], ["O", "4e", 0.25, 0.0993, 0.7594], ["O", "4e", 0.25, 0.5957, 0.9378], ["O", "4e", 0.25, 0.6511, 0.543]], "relaxed_in": "r²SCAN", "starting_structure": "a calculated one from the Materials Project"}, "values": {"bulk_modulus_GPa": 154, "shear_modulus_GPa": 59.8, "young_modulus_GPa": 159, "poisson_ratio": 0.33, "elastically_stable": true, "elastic_constants_GPa": {"C11": 296, "C12": 122, "C13": 108, "C22": 239, "C23": 86.1, "C33": 237, "C44": 50.7, "C55": 62.5, "C66": 42.0}, "density_g_per_cm3": 4.5, "hydrostatic_bulk_modulus_GPa": 152, "bulk_modulus_bounds_GPa": [152, 156], "shear_modulus_bounds_GPa": [58.0, 61.5], "universal_anisotropy_index": 0.33, "bulk_over_shear_modulus": 2.58, "young_moduli_along_x_y_z_GPa": [214, 180, 189], "linear_compressibilities_along_x_y_z_per_TPa": [1.37, 2.53, 2.67], "longitudinal_sound_speed_km_per_s": 7.21, "transverse_sound_speed_km_per_s": 3.64, "mean_sound_speed_km_per_s": 4.08, "debye_temperature_K": 525, "minimum_lattice_thermal_conductivity_W_per_m_K": 1.5}, "measured": ["Measured: density 4.55 g/cm³ (orthorhombic).", "Measured: density 4.55 g/cm³ (298 K).", "Measured: density 4.6 g/cm³ (pycnometric)."], "ground_state": {"method": "r²SCAN", "program": "dft", "energy_above_hull_meV_per_atom": 9, "magnetic_order": "none"}, "run_times": {"this_property": ["r²SCAN relaxation in a fixed cell for the elastic constants, 7 runs (28 atoms, 48 k-points): from 47 s (5 steps) to 2.3 min (10 steps) on 16 vCPUs, summing to 8.8 min."]}}